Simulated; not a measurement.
{"formula": "Ni3Pt4Sb", "space_group": "I4/mmm", "property": "electric field gradients and quadrupole couplings", "method": {"name": "r²SCAN", "program": "our DFT code", "known_error": "These runs use our DFT code's usual PAW data, as the ground state did."}, "notes": ["The gradients are for atoms at rest. Vzz is the tensor's principal value of largest size. A coupling is the size of eQVzz/h, for the isotope's tabulated quadrupole moment Q (Stone, IAEA, INDC(NDS)-0833, 2021). A site's number counts its element's sites in the structure's order.", "Spin–orbit coupling is left out, which can move the gradients at and beside Pt and Sb. In our tests it moved some heavy elements' by next to nothing, and Bi's in Bi₂Se₃ by over half.", "We haven't compared a gradient at Pt with measurement, so the known error doesn't cover it.", "The gradients are those of the magnetic state, whose order, uneven filling of the orbitals or slight distortion can give a site a gradient or an asymmetry that the structure's symmetry forbids. Where it makes a site's atoms differ, the largest is given. An NQR line leaves out the hyperfine field of that order, which would split it.", "The remaining notes are on the crystal's structure and ground state.", "r²SCAN can give a metal moments that are too large, or that the real one lacks, and can choose the wrong order."], "caution": "Some of these results are doubtful; see the notes after them.", "values": {"sites": {"Ni1": {"Vzz_1e21_V_per_m2": -2.73, "asymmetry": 0.0, "isotope": "61Ni", "quadrupole_coupling_size_MHz": 10.7, "highest_NQR_line_MHz": 5.34}, "Ni2": {"Vzz_1e21_V_per_m2": 6.99, "asymmetry": 0.0, "isotope": "61Ni", "quadrupole_coupling_size_MHz": 27.4, "highest_NQR_line_MHz": 13.7}, "Pt": {"Vzz_1e21_V_per_m2": -11.5, "asymmetry": 0.62, "Vzz_axis": "at right angles to c"}, "Sb": {"Vzz_1e21_V_per_m2": -1.35, "asymmetry": 0.0, "isotope": "121Sb", "quadrupole_coupling_size_MHz": 17.8, "highest_NQR_line_MHz": 5.33}}}, "structure": {"cell": {"a": 3.925, "c": 14.78}, "sites": [["Ni", "2a", 0, 0, 0], ["Ni", "4e", 0, 0, 0.2483], ["Pt", "8g", 0, 0.5, 0.1326], ["Sb", "2b", 0, 0, 0.5]], "relaxed_in": "r²SCAN", "starting_structure": "a calculated one from the Alexandria database"}, "ground_state": {"method": "r²SCAN", "program": "our DFT code", "energy_above_hull_meV_per_atom": 60, "magnetic_order": "ferromagnetic", "kind_of_order_is_decided_in_this_method": false}, "notes_on_the_results": {"notes": ["By Löwdin's projections in our DFT code, Pt's d orbitals hold 9.06 electrons, and dxy + dx²−y² − (dxz + dyz)/2 − dz² is +0.02, with z along the axis of Vzz. These counts move charge from anions to cations, so they compare only between sites with like neighbours, and to about 0.03 electron. A positive imbalance makes Vzz more positive, but uneven p orbitals, which aren't counted, often outweigh it.", "The gradient at Pt is what is left of large parts that cancel.", "The gradient at Ni1 and Ni2 is less sure than the known error says. In our repeats of gradients over 0.3 × 10²¹ V/m² that passed our other checks, our DFT code's and VASP's sizes differed by over a quarter at 17 of 48 sites of Ni, against 4% of the sites of most other elements.", "At Ni1, Ni2 and Sb, a coarser mesh of k-points may change the gradient by up to a quarter, or by 0.04 × 10²¹ V/m² where it is small.", "The remaining notes are on the crystal's structure and ground state.", "The magnetic order is undecided, since the lowest states are too close to rank with confidence."]}, "run_times": {"this_property": ["Our DFT code, r²SCAN single point with electric field gradients (8 atoms, 3,456 k-points, spin-polarised): 2.1 min on 16 vCPUs (Intel Xeon).", "Our DFT code, r²SCAN single point with electric field gradients on a coarser k-mesh as a check (8 atoms, 1,728 k-points, spin-polarised): 2.0 min on 4 vCPUs (Intel Xeon).", "Our DFT code, r²SCAN single point (8 atoms, 800 k-points, spin-polarised): 90 s on 4 vCPUs (AMD EPYC).", "Together these used 49 vCPU-minutes."]}}